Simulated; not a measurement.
{"formula": "Ba3Zr2S7", "space_group": "P4_2/mnm", "property": "spin–orbit splittings at the band edges", "method": {"name": "r²SCAN with spin–orbit coupling", "program": "dft", "known_error": "In our tests on 11 semiconductors with no atom heavier than tellurium, r²SCAN's split-off energies were typically 5% under the measured ones (in Carrier and Wei, arXiv:cond-mat/0403409), while its gaps are usually too narrow, and its spin splittings have had only one test against measurement (Sakano et al., arXiv:1205.3005)."}, "notes": ["The bands, and so the gap, were made self-consistent with spin–orbit coupling, with no atom moved.", "The crystal has an inversion, which with time reversal keeps every level twofold, so no band's spins are split."], "caution": "The crystal's structure or ground state is in some doubt; see the notes after the results.", "structure": {"cell": {"a": 7.094, "c": 25.373}, "sites": [["Ba", "4f", 0.2455, 0.2455, 0], ["Ba", "8j", 0.2624, 0.2624, 0.1813], ["Zr", "8j", 0.2506, 0.2506, 0.4002], ["S", "4e", 0, 0, 0.1111], ["S", "4e", 0, 0, 0.4176], ["S", "4g", 0.2087, 0.7913, 0], ["S", "8h", 0, 0.5, 0.0956], ["S", "8j", 0.2174, 0.2174, 0.3019]], "relaxed_in": "r²SCAN+rVV10", "starting_structure": "a measured one from the Crystallography Open Database"}, "values": {"r²SCAN_gap_without_the_coupling_eV": 1.1, "r²SCAN_gap_with_the_coupling_eV": 1.1, "valence_top_at": "M", "conduction_bottom_at": "Γ", "valence_spin_splitting_meV": 0, "valence_spin_splitting_coefficient_α_eV_Å": 0, "conduction_spin_splitting_meV": 0, "conduction_spin_splitting_coefficient_α_eV_Å": 0}, "measured": ["The measured band gap is 1.28 eV, presumably the direct gap, at room temperature, by photoluminescence, on a single crystal, taken here to be of the form with space group P4_2/mnm (Niu et al., arXiv:1806.09685, 2018).", "A measured gap includes the effects of vibrations and of spin–orbit coupling, which usually narrow it, and an optical one is lower again by the exciton's binding. Where the gap is indirect, a value that isn't said to be direct or indirect may be the lowest direct gap.", "Measured: band gap 1.28 eV (single crystal, 295 K, photoluminescence peak)."], "ground_state": {"method": "r²SCAN+rVV10", "program": "dft", "energy_above_hull_meV_per_atom": 0, "magnetic_order": "none"}, "notes_on_the_results": {"notes": ["Without the coupling, neither edge is a threefold level that lies clear of the other bands, so no split-off energy is given.", "The remaining notes are on the crystal's structure and ground state.", "At its size, the gap in r²SCAN+rVV10 is typically 20 to 40% too narrow, by our tests, and can be under half the real one."]}, "run_times": {"this_property": ["r²SCAN single point, 2 runs (48 atoms): 13 s (16 k-points) and 18 s (32 k-points) on 16 vCPUs (Intel Xeon).", "r²SCAN single point with band energies, 2 runs (48 atoms, 16 k-points): 22 s (bands at 12 k-points) and 32 s (bands at 26 k-points) on 16 vCPUs.", "r²SCAN+SOC single point with band energies (48 atoms, 16 k-points, with a search for the band edges over many further k-points): 68 s on 16 vCPUs (AMD EPYC).", "Together these used 41 vCPU-minutes."]}}